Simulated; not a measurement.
{"formula": "Fe2B2O5", "space_group": "P-1", "property": "surface energy and band edges", "of": {"face": "(1 0 -1)", "termination": "O, with Fe at 0.34 Å, B at 0.44 Å and 2 O at 0.68 Å beneath it as cut"}, "method": {"name": "r²SCAN+U (U = 2.5 eV on Fe) on a slab, with HSE06 for the band edges that are marked so", "program": "dft", "known_error": "Magnets with a gap are untested, and on ten faces of other crystals ionisation energies were on average 0.8 eV too low in r²SCAN and 0.4 eV off in HSE06, and up to 1.7 and 1.1 too low. No slab in those tests had a U."}, "notes": ["The slab was started in the crystal's magnetic order, and no other was tried at the face.", "The band edges are the crystal's own, and leave out the face's states in the gap.", "The moments are sizes, for each element's outermost atoms, however deep those lie. Each is within a sphere whose radius is about 0.4 of its atom's shortest bond, so a change in that bond at the face changes the value by that alone.", "The cut parts a slightly buckled plane of atoms, and a face that ends in the whole plane can have very different values.", "The cut breaks 13.6 Fe–O (2.04 to 2.34 Å) bonds per nm², for the two new faces together.", "The slab is bare and stoichiometric. A learned potential (PET-OMat) chose its cut and starting positions, from which r²SCAN+U relaxed it, with its middle held. A reconstruction may have been missed.", "The remaining notes are on the crystal's structure and ground state.", "In our tests on oxides, the gap in r²SCAN with a U missed measured ones by 0.5 eV on average, and was about as often too wide as too narrow.", "r²SCAN+U can choose the wrong magnetic order, or give one to a crystal that really has none."], "caution": "Some of these results are doubtful; see the notes after them.", "structure": {"cell": {"a": 3.265, "b": 6.134, "c": 9.395, "alpha": 104.11, "beta": 90.67, "gamma": 91.83}, "sites": [["Fe", "2i", 0.2373, 0.3636, 0.101], ["Fe", "2i", 0.2652, 0.7908, 0.6373], ["B", "2i", 0.3038, 0.3204, 0.6454], ["B", "2i", 0.3349, 0.8748, 0.1692], ["O", "2i", 0.2139, 0.0866, 0.1792], ["O", "2i", 0.2355, 0.2728, 0.4994], ["O", "2i", 0.2556, 0.5255, 0.7387], ["O", "2i", 0.262, 0.6904, 0.0571], ["O", "2i", 0.4408, 0.1419, 0.7032]], "relaxed_in": "r²SCAN+U (U = 2.5 eV on Fe)", "starting_structure": "a calculated one from the Materials Project", "slab": {"atoms": 216, "thickness_A": 18.5, "surface_cell": {"a": 10.32, "b": 12.27, "gamma": 111.3}}}, "values": {"surface_energy_J_per_m2": 0.58, "ionisation_energy_eV": 5.01, "electron_affinity_eV": 2.13, "ionisation_energy_hse06_eV": 5.22, "electron_affinity_hse06_eV": 1.72, "gap_at_face_eV": 2.7, "empty_surface_states_below_conduction_bottom_eV": 0.18, "tensile_surface_stress_averaged_over_directions_N_per_m": -0.1, "outer_atoms_move_out_from_slab_middle_A": {"O": 0.13}, "moment_within_spheres_of_topmost_atoms_μB": {"Fe": 3.35}, "their_moment_within_spheres_in_the_crystal_μB": {"Fe": 3.43}}, "ground_state": {"method": "r²SCAN+U", "program": "dft", "energy_above_hull_meV_per_atom": 8, "magnetic_order": "antiferromagnetic"}, "notes_on_the_results": {"notes": ["In HSE06 the crystal and the slab may have their open shells in different states, so its band edges are less sure.", "In the slab's middle, the orbitals that have a U started from the crystal's own filling. Near its faces they went on from a thinner slab's, which had started from that too. The free atoms were slightly shaken. Some or all of the outer Fe ions ended in another filling than the crystal's. The outer ions' other fillings weren't searched, and one may lie lower.", "Another cut of this face gives 0.58 J/m².", "The remaining notes are on the crystal's structure and ground state.", "The lowest calculated mixture of competing phases rests on the fitted energy of Fe, with which that metal's compounds are usually off by 0.1 eV for each of its atoms, and seldom by over 0.3. Alloys and other metal-rich compounds of Fe are left out in r²SCAN+U, and one of them might lower the mixture."]}, "run_times": {"this_property": ["The learned potential PET-OMat, first guess at the structure, which DFT may not use (36 atoms): 11 s on 4 vCPUs (Intel Xeon).", "The learned potential PET-OMat, screening and relaxations of candidate slabs, 5 runs: from 14 s (at most 96 atoms) to 9.9 min (at most 200 atoms, 8 faces) on 16 vCPUs, summing to 22 min.", "r²SCAN+U relaxation in a fixed cell, 10 runs (spin-polarised): from 80 s (36 atoms, 32 k-points, 6 steps) to 16 min (216 atoms, 4 k-points, cell with vacuum, 7 steps) on 16 vCPUs (AMD EPYC), summing to 81 min.", "r²SCAN+U relaxation in a fixed cell (216 atoms, 4 k-points, spin-polarised, cell with vacuum, 7 steps): 25 min on 32 vCPUs (Intel Xeon).", "r²SCAN+U single point, 15 runs (spin-polarised): from 15 s (36 atoms, 32 k-points) to 4.8 min (216 atoms, 4 k-points, cell with vacuum) on 16 vCPUs (AMD EPYC), summing to 30 min.", "r²SCAN+U single point with band energies, 5 runs (spin-polarised): from 10 s (36 atoms, 20 k-points, bands at 1 k-point) to 14 min (216 atoms, 4 k-points, bands at 14 k-points, cell with vacuum) on 16 vCPUs (AMD EPYC), summing to 45 min.", "HSE06 single point with band energies (36 atoms, 20 k-points, bands at 3 k-points, spin-polarised): 1.7 min on 16 vCPUs (Intel Xeon 6975P-C).", "HSE06 single point, with its SCF unconverged, 4 runs (144 atoms, 2 k-points, spin-polarised, cell with vacuum): 19 to 64 min each on 32 vCPUs, summing to 2.6 h.", "HSE06 single point, with its SCF unconverged (36 atoms, 8 k-points, spin-polarised, cell with vacuum): 3.4 min on 16 vCPUs (AMD EPYC).", "HSE06 single point, 2 runs (144 atoms, 2 k-points, spin-polarised, cell with vacuum): 4.2 to 8.0 h each on 32 vCPUs.", "HSE06 single point (36 atoms, 8 k-points, spin-polarised, cell with vacuum): 55 min on 16 vCPUs (AMD EPYC).", "Together these used 548 vCPU-hours.", "These runs were for 4 cuts of its faces together."]}}